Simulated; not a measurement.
{"formula": "NiZnGa2", "space_group": "Cmcm", "property": "orbital make-up of the electronic states", "method": {"name": "r²SCAN, with Löwdin's projections of the states", "program": "our DFT code", "known_error": "In our tests on 61 crystals, our DFT code and VASP agreed within 0.05 eV on a centre and 1 point on a share nine times in ten, but another choice of orbitals often changes a share by 10 to 60% of itself, and typically moves a centre by 0.1 eV, or by 0.3 for an early metal's d and 0.7 for a metal's p."}, "notes": ["Our DFT code projects the states on free atoms' orbitals, made orthogonal by Löwdin's method, and our own script averages over energy, so counts and shares are approximate.", "A shell's centre is the mean energy of the middle 80% of its filled states, over all its element's atoms, and its marks are the means around their 10% and 90% points. Its count includes its share of the bonds, so a formally empty shell has one too.", "In our tests against measurement (in arXiv:1505.05245 and arXiv:2007.11150), r²SCAN put the d states of Zn and Cd 1.6 to 3.2 eV too high.", "Energies are from the Fermi level, and states are counted down to −12 eV, or −17 for Zn 3d, Ga 4s and Ga 4p. A shell may have gaps between its marks, so its centre is a mean and needn't be a level. Weight in a distant band can pull a mark far out, and the centre too.", "Densities of states are of both spins, and are converged to about 5%, except beside narrow peaks and in dips. Those at the Fermi level are averaged over about 0.1 eV, so beside a steep edge they take in its tail.", "The rest of the states lies in shells that aren't named, such as most elements' outer s, or in no orbital, as between the atoms. Most metals' empty p shells aren't projected on, so their neighbours' counts and shares take in part of that weight."], "structure": {"cell": {"a": 3.133, "b": 9.088, "c": 7.87}, "sites": [["Ni", "4c", 0, 0.2391, 0.25], ["Zn", "4c", 0, 0.9569, 0.25], ["Ga", "8f", 0, 0.3624, 0.5422]], "relaxed_in": "r²SCAN", "starting_structure": "a calculated one from the Alexandria database"}, "values": {"filled_shells": {"Ni 3d": {"electrons_per_atom": 8.9, "centre_eV": -2.22, "lower_mark_eV": -3.5, "upper_mark_eV": -1.2}, "Zn 3d": {"electrons_per_atom": 10.0, "centre_eV": -7.57, "lower_mark_eV": -7.9, "upper_mark_eV": -7.1}, "Ga 4s": {"electrons_per_atom": 1.2, "centre_eV": -6.69, "lower_mark_eV": -10.6, "upper_mark_eV": -2.2}, "Ga 4p": {"electrons_per_atom": 2.5, "centre_eV": -4.26, "lower_mark_eV": -9.0, "upper_mark_eV": -0.9}}, "states_at_the_fermi_level_per_eV_per_atom": 0.24, "mean_states_per_eV_per_atom_in_ranges_from_the_fermi_level": {"−1.5 to 0 eV": 0.42, "−0.3 to 0 eV": 0.26, "0 to 0.3 eV": 0.22, "0 to 1.5 eV": 0.24}, "shares_at_the_fermi_level_percent": {"Ga 4p": 44, "Ni 3d": 29, "Ga 4s": 9, "Zn 3d": 1, "the rest": 16}, "states_at_the_fermi_level_per_eV_per_atom_of_its_element": {"Ni 3d": 0.29, "Zn 3d": 0.009, "Ga 4s": 0.045, "Ga 4p": 0.21}}, "ground_state": {"method": "r²SCAN", "program": "our DFT code", "energy_above_hull_meV_per_atom": 90, "magnetic_order": "none"}, "notes_on_the_results": {"notes": ["Within 1.5 eV of the Fermi level the density of states, per eV and atom and averaged over about 0.1 eV, is highest (0.76) at the lower end of that range. Within 1.5 eV of the Fermi level it is lowest (0.20) at +0.50 eV."]}, "run_times": {"this_property": ["Our DFT code, r²SCAN single point with density of states (8 atoms, 720 k-points, 4,356-point k-mesh for the density of states): 31 s on 16 vCPUs (AMD EPYC)."]}}